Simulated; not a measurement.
{"formula": "HfNiIrAl", "space_group": "F-43m", "property": "Mössbauer parameters", "of": {"nucleus": "193Ir"}, "method": {"name": "r²SCAN", "program": "dft", "known_error": "These runs use the DFT code's usual PAW data, as the ground state did."}, "notes": ["The hyperfine field rests on the calculated magnetic order, leaves out its orbital and dipolar parts, which can be as large, and isn't given as a value. It has hardly been tested at this nucleus, and may be several times off.", "Spin–orbit coupling is left out, which can move the gradients at and beside Hf and Ir. In our tests it moved some heavy elements' by next to nothing, and Bi's in Bi₂Se₃ by over half.", "The gradients are those of the magnetic state, whose order, uneven filling of the orbitals or slight distortion can give a site a gradient or an asymmetry that the structure's symmetry forbids.", "The remaining notes are on the crystal's structure and ground state.", "r²SCAN can give a metal moments that are too large, or that the real one lacks, and can choose the wrong order."], "values": {"sites": {"Ir": {"isomer_shift_mm_per_s": 1.35, "quadrupole_splitting_mm_per_s": 0.18, "Vzz_1e21_V_per_m2": 1.14, "asymmetry": 0, "Vzz_axis": "along ⟨111⟩ (along its bonds to Al and Hf)", "contact_hyperfine_field_T": null}}}, "structure": {"cell": {"a": 6.195}, "sites": [["Hf", "4a", 0, 0, 0], ["Ni", "4c", 0.25, 0.25, 0.25], ["Ir", "4d", 0.75, 0.75, 0.75], ["Al", "4b", 0.5, 0.5, 0.5]], "relaxed_in": "r²SCAN", "starting_structure": "a calculated one from the Alexandria database"}, "ground_state": {"method": "r²SCAN", "program": "dft", "energy_above_hull_meV_per_atom": 9, "magnetic_order": "antiferromagnetic"}, "notes_on_the_results": {"notes": ["The parameters are for atoms at rest. Velocities are for the γ ray of 73 keV. The splitting has the sign of eQVzz, for the ground level's tabulated quadrupole moment Q of +751 mb (Stone, IAEA, INDC(NDS)-0833, 2021).", "At Ir the calculation gives a contact hyperfine field of size 1.4 T.", "By Löwdin's projections in the DFT code, Ir's d orbitals hold 8.06 electrons, and dxy + dx²−y² − (dxz + dyz)/2 − dz² is 0.00, with z along the axis of Vzz. These counts move charge from anions to cations, so they compare only between sites with like neighbours, and to about 0.03 electron. A positive imbalance makes Vzz more positive, but uneven p orbitals, which aren't counted, often outweigh it.", "The isomer shift is against Ir metal, from the density at the nucleus by a straight line that is fitted to the measured shifts of 7 sites. So few sites make the known error itself unsure, and five of them are complex ions, which we calculated in salts of our own choice.", "The structure's symmetry would allow no gradient at Ir, but the magnetic order, or a distortion too slight to be shown, breaks that symmetry."]}, "run_times": {"this_property": ["r²SCAN single point with electric field gradients (8 atoms, 4,000 k-points, spin-polarised): 67 s on 16 vCPUs (Intel Xeon).", "r²SCAN single point with electric field gradients on a coarser k-mesh as a check (8 atoms, 1,728 k-points, spin-polarised): 3.5 min on 4 vCPUs (Intel Xeon).", "r²SCAN single point (8 atoms, 2,048 k-points, spin-polarised): 56 s on 16 vCPUs (AMD EPYC).", "Together these used 47 vCPU-minutes."]}}